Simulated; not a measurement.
{"formula": "Ti2GeN", "space_group": "R-3m", "property": "electric field gradients and quadrupole couplings", "method": {"name": "r²SCAN", "program": "dft", "known_error": "In our tests on 74 crystals, 83 quadrupole couplings of various elements lay typically 10% from the measured ones, and within 25% four times in five, though small ones can be far off."}, "notes": ["The gradients are for atoms at rest. Vzz is the tensor's principal value of largest size. A coupling is the size of eQVzz/h, for the isotope's tabulated quadrupole moment Q (Stone, IAEA, INDC(NDS)-0833, 2021)."], "caution": "Some of these results are doubtful; see the notes after them.", "values": {"sites": {"Ti": {"Vzz_1e21_V_per_m2": -0.17, "asymmetry": 0.0, "isotope": "49Ti", "quadrupole_coupling_size_MHz": 1.04, "highest_NQR_line_MHz": 0.224}, "Ge": {"Vzz_1e21_V_per_m2": -21.0, "asymmetry": 0.0, "isotope": "73Ge", "quadrupole_coupling_size_MHz": 99.4, "highest_NQR_line_MHz": 16.6}, "N": {"Vzz_1e21_V_per_m2": 0.38, "asymmetry": 0.0, "Vzz_axis": "along c", "isotope": "14N", "quadrupole_coupling_size_MHz": 0.189, "highest_NQR_line_MHz": 0.142}}}, "structure": {"cell": {"a": 3.032, "c": 19.506}, "sites": [["Ti", "6c", 0, 0, 0.2246], ["Ge", "3a", 0, 0, 0], ["N", "3b", 0, 0, 0.5]], "relaxed_in": "r²SCAN", "starting_structure": "a calculated one from the Alexandria database"}, "ground_state": {"method": "r²SCAN", "program": "dft", "energy_above_hull_meV_per_atom": 107, "magnetic_order": "none"}, "notes_on_the_results": {"notes": ["By Löwdin's projections, N's p orbital along the axis of Vzz holds 1.42 electrons, and the two across it 1.41 each on average. These counts move charge from anions to cations, so they compare only between sites with like neighbours, and to about 0.03 electron. In our tests an imbalance of under 0.2 electron followed the gradient poorly.", "At Ti and Ge, a coarser mesh of k-points may change the gradient by up to a quarter, or by 0.04 × 10²¹ V/m² where it is small.", "The remaining notes are on the crystal's structure and ground state.", "Another structure of this formula, one from OQMD in space group P6_3/mmc, lies 83 meV per atom below the crystal."]}, "run_times": {"this_property": ["r²SCAN single point with electric field gradients, 2 runs (4 atoms): 9 s (10,584 k-points) and 19 s (21,600 k-points) on 16 vCPUs (AMD EPYC).", "r²SCAN single point (4 atoms, 4,624 k-points): 20 s on 4 vCPUs (AMD EPYC).", "Together these used 8.8 vCPU-minutes."]}}